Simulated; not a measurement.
{"formula": "RhPd6Pt", "space_group": "P4/mmm", "property": "relaxed structure and formation energy", "method": {"name": "r²SCAN", "program": "dft", "known_error": "On alloys and other crystals with few anions or none in our tests, it missed measured formation enthalpies by 0.05 eV per atom and volumes by 1.5% on average. Its competing phases and elements may have used any of our builds. Put on one zero, their energies agreed within 0.13 meV per atom in nine of ten, but about one magnetic run in fifty ended in another state."}, "notes": ["A learned potential took the relaxation's first steps, and DFT finished it. No distortion of lower symmetry was looked for, except any that an order of spins or orbitals brings, so the crystal may be unstable against one.", "The values with spin–orbit coupling rest on a further run, with no atom moved and the spins started along c. All the others leave it out.", "The hull is built from a list of measured and predicted phases of these elements, in the same method. Most of those were relaxed by a learned potential and then loosely by DFT, which in a few left the potential's cell as it was.", "In our tests the cohesive energies of 22 transition metals missed by 0.4 eV per atom on average, and a compound carries its elements' errors in proportion.", "The states at the Fermi level are averaged over about 0.1 eV.", "A label such as Pd1 counts that element's sites, in the structure's order.", "The formation energy is relative to fcc Rh, fcc Pd (ferromagnetic in r²SCAN, unlike the real metal; the moments lower that metal by about 10 meV per Pd atom) and fcc Pt.", "Our list of phases has no other structure of this formula, so none was compared.", "The magnetic orders were compared without spin–orbit coupling, which is strong on Rh, and can change which is lowest.", "r²SCAN can give a metal moments that are too large, or that the real one lacks, and can choose the wrong order."], "structure": {"cell": {"a": 3.899, "c": 7.835}, "sites": [["Rh", "1a", 0, 0, 0], ["Pd", "1c", 0.5, 0.5, 0], ["Pd", "1d", 0.5, 0.5, 0.5], ["Pd", "4i", 0, 0.5, 0.2464], ["Pt", "1b", 0, 0, 0.5]], "relaxed_in": "r²SCAN", "before_relaxation": {"source": "a calculated one from the Alexandria database", "space_group": "P4/mmm", "cell": {"a": 3.932, "c": 7.866}, "sites": [["Rh", "1a", 0, 0, 0], ["Pd", "1c", 0.5, 0.5, 0], ["Pd", "1d", 0.5, 0.5, 0.5], ["Pd", "4i", 0, 0.5, 0.247], ["Pt", "1b", 0, 0, 0.5]]}}, "values": {"formation_energy_eV_per_atom": 0.023, "energy_above_hull_meV_per_atom": 38, "cohesive_energy_eV_per_atom": 4.44, "band_gap_eV": 0.0, "states_at_fermi_level_per_eV_per_atom": 1.24, "unenhanced_sommerfeld_coefficient_mJ_per_K2_per_mol_of_atoms": 2.91, "density_g_per_cm3": 13.05, "volume_Å3_per_atom": 14.89, "magnetic_order": "ferromagnetic", "kind_of_order_is_decided_in_this_method": true, "net_moment_μB_per_formula_unit": 3.93, "formation_energy_with_spin_orbit_eV_per_atom": 0.022, "band_gap_with_spin_orbit_eV": 0.0, "states_at_fermi_level_with_spin_orbit_per_eV_per_atom": 1.28, "dimensions_of_bonding": 3, "is_polar": false, "nearest_neighbours_Å": {"Pd–Pd": 2.74, "Rh–Pd": 2.74, "Pd–Pt": 2.76}, "neighbours": {"Rh": "12 Pd (8 at 2.74 and 4 at 2.76 Å) [cuboctahedron]", "Pd1": "8 Pd at 2.74 Å and 4 Rh at 2.76 Å [cuboctahedron]", "Pd2": "4 Pt at 2.76 Å and 8 Pd at 2.78 Å [cuboctahedron]", "Pd3": "2 Rh at 2.74 Å, 8 Pd (2 at 2.74, 4 at 2.76 and 2 at 2.78 Å) and 2 Pt at 2.78 Å [cuboctahedron]", "Pt": "12 Pd (4 at 2.76 and 8 at 2.78 Å) [cuboctahedron]"}, "shortest_distances_of_other_pairs_Å": {"Rh–Rh": 3.9, "Pt–Pt": 3.9, "Rh–Pt": 3.92}, "lowest_mixture_of_other_formulas": [{"formula": "Pd7Pt", "space_group": "Fm-3m", "share_of_atoms": 0.844, "formation_energy_eV_per_atom": -0.015, "structure_is_from": "Alexandria"}, {"formula": "Rh8Pt", "space_group": "I4/mmm", "share_of_atoms": 0.141, "formation_energy_eV_per_atom": -0.012, "structure_is_from": "Alexandria"}, {"formula": "Pd3Pt", "space_group": "Cmmm", "share_of_atoms": 0.016, "formation_energy_eV_per_atom": -0.026, "structure_is_by_analogy": true}], "energy_above_that_mixture_meV_per_atom": 38}, "run_times": {"relaxation_and_ground_state": ["The learned potential PET-MAD, first guess at the structure, which DFT may not use (8 atoms): 13 s on 4 vCPUs (AMD EPYC).", "r²SCAN single point, 12 runs: from 9 s (8 atoms, 384 k-points, light settings) to 34 s (16 atoms, 196 k-points, spin-polarised, light settings) on 4 vCPUs (AMD EPYC), summing to 4.3 min.", "r²SCAN single point, 9 runs (spin-polarised): from 16 s (16 atoms, 192 k-points, light settings) to 65 s (32 atoms, 196 k-points) on 16 vCPUs (AMD EPYC), summing to 5.4 min.", "r²SCAN relaxation, 3 runs (spin-polarised, 5 steps): from 12 s (8 atoms, 300 k-points) to 2.0 min (32 atoms, 196 k-points) on 16 vCPUs (AMD EPYC), summing to 2.8 min.", "r²SCAN single point (8 atoms, 384 k-points, spin-polarised, light settings): 38 s on 4 vCPUs (AMD EPYC).", "r²SCAN single point with band energies (8 atoms, 784 k-points, bands at 186 k-points, spin-polarised): 17 s on 16 vCPUs (AMD EPYC).", "r²SCAN single point with density of states (8 atoms, 144 k-points, 1,152-point k-mesh for the density of states, spin-polarised): 26 s on 4 vCPUs (AMD EPYC).", "r²SCAN+SOC single point with density of states (8 atoms, 144 k-points, 1,152-point k-mesh for the density of states): 24 s on 16 vCPUs (AMD EPYC).", "Together these used 2.8 vCPU-hours."]}}